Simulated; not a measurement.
{"formula": "Nb2Al", "space_group": "P4_2/mnm", "property": "surface energy and work function", "of": {"face": "(1 0 0)", "termination": "Al, with 2 Nb at 0.57 Å beneath it as cut"}, "method": {"name": "r²SCAN on a slab", "program": "dft", "known_error": "In our r²SCAN tests, work functions were 0.2 eV too low on average and up to 0.7 (37 faces of 16 crystals), and five elements' mean surface energies within 21% of measurement; compounds' are untested."}, "notes": ["The surface stress is rough: in our test on one face of a metal, it went from 0.8 to 1.9 N/m with the mesh and the thickness.", "The slab is bare and stoichiometric. A learned potential (PET-OMat) chose its cut and starting positions, from which r²SCAN relaxed it. A reconstruction may have been missed, and no other thickness was tried."], "structure": {"cell": {"a": 9.968, "c": 5.16}, "sites": [["Nb", "4f", 0.3961, 0.3961, 0], ["Nb", "8i", 0.1273, 0.465, 0], ["Nb", "8j", 0.1814, 0.1814, 0.2528], ["Al", "2a", 0, 0, 0], ["Al", "8i", 0.0669, 0.739, 0]], "relaxed_in": "r²SCAN", "starting_structure": "a calculated one from the Materials Project", "slab": {"atoms": 60, "thickness_A": 19.9, "surface_cell": {"a": 5.16, "b": 9.97, "gamma": 90.0}}}, "values": {"surface_energy_J_per_m2": 2.35, "work_function_eV": 4.3, "tensile_surface_stress_averaged_over_directions_N_per_m": 2.0, "outer_atoms_move_out_from_slab_middle_A": {"Al": 0.02}}, "ground_state": {"method": "r²SCAN", "program": "dft", "energy_above_hull_meV_per_atom": 0, "magnetic_order": "none"}, "notes_on_the_results": {"notes": ["The cut breaks 27.2 Nb–Nb (2.77 to 3.30 Å), 23.3 Nb–Al (2.87 to 3.04 Å) and 7.8 Al–Al (2.69 to 2.74 Å) bonds per nm², for the two new faces together."]}, "run_times": {"this_property": ["The learned potential PET-OMat, first guess at the structure, which DFT may not use (30 atoms): 9 s on 4 vCPUs (AMD EPYC).", "The learned potential PET-OMat, screening and relaxations of candidate slabs, 4 runs: from 36 s (at most 112 atoms, 1 face) to 1.8 min (at most 200 atoms, 4 faces) on 16 vCPUs (AMD EPYC), summing to 4.7 min.", "r²SCAN relaxation in a fixed cell, 5 runs (60 atoms, cell with vacuum): from 58 s (16 k-points, 6 steps) to 2.0 min (21 k-points, 7 steps) on 16 vCPUs (AMD EPYC), summing to 7.9 min.", "r²SCAN single point, 8 runs: from 29 s (30 atoms, 468 k-points) to 2.4 min (60 atoms, 66 k-points, cell with vacuum) on 16 vCPUs (AMD EPYC), summing to 9.8 min.", "Together these used 6.0 vCPU-hours.", "These runs were for 5 cuts of its faces together."]}}